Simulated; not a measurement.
{"material": "amorphous SiO₂/largely crystalline HfO₂ with an oxide layer of 50% Ge and 50% Tl", "family": "dipole layers between amorphous silica and largely crystalline hafnia", "design": {"dopant": "Tl", "codopant": "Ge", "share": 50}, "added_cations_1e14_per_cm2": {"Ge": 3.63, "Tl": 3.63}, "method": "Learned potentials made this structure. NEP89 quenched the two films, and PET-MAD relaxed them, and then, with every mass set to 25 u, melted the middle of the stack at 5000 K, held it at 3200 K for 4.5 ps, cooled it to 1400 K in 9 ps and then to 100 K, and relaxed it. r²SCAN at 500 eV (PAW, Γ point, dipole correction) then relaxed it for up to 12 steps, towards 0.12 eV/Å. Atoms tagged 0 stayed where the potentials put them, and those tagged 2 moved as one body. The undoped stacks' and crystalline oxides' values were calculated beforehand in the DFT code, with the same PAW files. A threshold shift is the vacuum step of a blank, which is the same stack with a layer of HfO₂, less this stack's.", "check_against_measurements": "This method missed its check: for six elements, differences between mean shifts were 0.32 V off, where 0.25 was allowed and predicting no change gives 0.44. That supports a large change's direction, and not its size. The other quantities are unchecked. No measured shift was compared for Ge. No measured shift was compared for Tl.", "limits": "There is no silicon channel, gate metal or fixed charge, and the layer was put at the interface by hand. The potentials have no explicit long-range electrostatics. PET-MAD's energies favour large dipoles more than r²SCAN's do, so it probably exaggerates differences between layers. The slab's free faces can set its gap. The melt's height is fixed by an assumed volume for each oxide, which the added thickness mostly repeats.", "note": "This is one small glass. Its step scatters from glass to glass by 0.6 to 1.2 V, depending on the layer, so only the mean of many is a prediction. A state's shares are as the DFT code divides it among the atoms, and another division would give other shares.", "zero_of_the_shifts": "The blank only adds HfO₂ to HfO₂, which should shift nothing, yet its vacuum step lies 0.26 ± 0.05 V from that of the stack with no layer, for an unknown cause. So the zero of these shifts is unsure by about that much, and those from the blank were mostly more negative than the measured ones.", "threshold_shift_of_all_cells_V": {"mean": -0.809, "standard_error": 0.084, "cells": 128, "mean_from_the_stack_with_no_layer": -0.544}, "r2SCAN": {"vacuum_step_hafnia_less_silica_eV": 0.226, "slab_gap_eV": 3.547, "highest_filled_state_shares": {"Si": 0.01, "O": 0.8, "Hf": 0.03, "Ge": 0.0, "Tl": 0.16}, "lowest_empty_state_shares": {"Si": 0.09, "O": 0.45, "Hf": 0.06, "Ge": 0.06, "Tl": 0.35}, "threshold_shift_V": -1.852, "largest_force_left_eV_per_angstrom": 0.077, "dopants": {"Ge": {"effective_coordination_number": 4.16, "oxygen_bond_angstrom": 1.768, "share_of_its_oxygens_on_Si": 0.62, "share_of_its_oxygens_on_Hf": 0.31}, "Tl": {"effective_coordination_number": 4.34, "oxygen_bond_angstrom": 2.745, "share_of_its_oxygens_on_Si": 0.24, "share_of_its_oxygens_on_Hf": 0.82}}, "Si_O_Si_bridges": 40, "oxygens_on_one_Si": 16, "O_O_bonds": 0}, "structure_from_the_learned_potentials": {"cell_angstrom": [10.5, 10.5, 29.0], "elements": "Si Si O O Si O O Si O Si Si Si O O O O Si Si O O O O Si O O O O O Si O Si O O O O O Si O Si O Si O O O O O O O O O Si O Si Si Si Si O Si O O O O O Si Si O O O O O O Si O O O O O O Hf O O O O O Hf O O Hf O Hf O O Hf O O O Hf Hf O Hf Hf O O Hf O O O O Hf Hf O Hf Hf Hf O O O O Hf O O O O O O O Hf O Hf Hf O O Hf O O O O Hf Hf Hf O Hf O O O O Ge O O O O Tl Tl O Tl O O O Ge Tl Ge Ge", "tags": "100111101110010111010010101001011010100111000111111010001110000100111010112212212112222221111121121222211212222121211112221111112122212121211122111111111111111111", "positions_angstrom": [[7.377, 4.238, 11.96], [10.06, 7.42, 6.246], [2.42, 7.739, 7.385], [3.309, 7.901, 9.664], [7.752, 9.155, 12.841], [0.812, 3.448, 9.472], [9.505, 5.157, 9.559], [6.4, 3.985, 6.793], [5.318, 9.807, 10.199], [4.139, 2.549, 13.31], [1.497, 4.353, 18.621], [7.18, 6.887, 5.94], [9.618, 8.591, 7.298], [3.492, 3.883, 12.613], [2.889, 2.609, 8.309], [2.11, 0.244, 10.696], [0.353, 4.721, 10.36], [7.937, 4.804, 9.392], [6.654, 5.325, 5.85], [7.142, 6.178, 9.824], [2.307, 5.9, 5.589], [6.117, 7.909, 5.209], [4.306, 4.766, 11.507], [0.992, 3.598, 6.783], [7.045, 8.021, 11.854], [8.722, 7.001, 5.38], [9.217, 7.626, 10.497], [6.251, 1.048, 8.357], [8.091, 9.01, 7.663], [4.507, 1.631, 12.051], [3.432, 8.661, 8.235], [1.445, 10.406, 13.284], [3.018, 1.994, 14.345], [0.709, 1.144, 8.23], [7.583, 3.658, 10.463], [4.889, 4.062, 7.362], [7.877, 6.883, 11.095], [2.571, 5.163, 8.063], [4.986, 8.916, 5.834], [1.835, 8.262, 11.756], [1.483, 0.043, 9.2], [0.169, 9.617, 9.608], [0.806, 8.001, 5.342], [0.138, 6.085, 7.007], [6.625, 2.439, 6.212], [2.538, 4.38, 20.213], [6.872, 1.002, 11.014], [5.824, 4.66, 12.082], [0.177, 4.152, 11.872], [1.368, 6.003, 10.421], [2.525, 7.089, 10.839], [2.778, 10.134, 8.228], [9.34, 9.222, 10.395], [1.266, 2.675, 8.118], [3.678, 4.028, 8.429], [6.469, 0.862, 6.732], [3.685, 6.258, 11.623], [2.345, 9.809, 12.05], [8.166, 3.246, 12.95], [7.447, 4.266, 7.992], [7.717, 10.283, 6.676], [4.834, 8.659, 7.441], [3.55, 8.438, 5.148], [6.556, 0.217, 9.694], [1.484, 5.181, 6.837], [7.299, 7.582, 7.426], [4.207, 4.276, 9.952], [7.981, 9.636, 9.236], [8.212, 5.664, 12.114], [5.354, 0.035, 5.807], [3.892, 9.68, 12.492], [2.321, 7.546, 5.77], [5.174, 6.285, 18.156], [10.294, 6.657, 17.862], [3.651, 4.365, 23.801], [6.096, 7.859, 23.849], [7.173, 2.538, 18.481], [6.416, 6.107, 22.037], [7.533, 0.859, 22.317], [7.746, 9.534, 18.215], [3.695, 6.104, 21.84], [10.48, 9.561, 18.151], [2.311, 5.894, 18.39], [8.95, 9.607, 21.84], [7.533, 4.358, 22.323], [8.904, 7.859, 23.798], [3.65, 0.86, 23.792], [2.284, 7.856, 22.318], [6.091, 0.854, 23.842], [9.744, 3.561, 16.389], [5.194, 9.456, 18.117], [8.468, 8.589, 14.121], [9.167, 9.639, 19.752], [7.798, 7.91, 20.224], [8.898, 0.861, 23.793], [1.372, 0.69, 16.14], [1.122, 7.887, 18.602], [10.198, 6.107, 23.426], [10.323, 7.842, 20.099], [2.284, 4.358, 22.323], [4.949, 9.605, 23.42], [6.415, 2.609, 22.034], [1.17, 9.608, 22.039], [6.622, 4.591, 18.316], [8.067, 2.65, 15.566], [6.095, 4.354, 23.852], [0.081, 4.329, 19.54], [8.943, 2.612, 21.84], [4.947, 6.106, 23.428], [2.281, 0.859, 22.321], [3.694, 2.615, 21.842], [9.215, 6.071, 19.478], [7.536, 7.857, 22.322], [3.732, 2.606, 19.824], [1.165, 6.106, 22.031], [10.292, 0.934, 19.89], [2.543, 7.831, 20.149], [5.009, 7.873, 20.145], [9.007, 2.654, 19.511], [8.902, 4.365, 23.798], [3.697, 9.605, 21.836], [1.164, 2.608, 22.031], [7.785, 0.783, 20.145], [2.49, 0.798, 20.136], [5.008, 4.18, 19.589], [10.012, 2.018, 17.725], [1.129, 0.793, 18.311], [4.944, 0.983, 19.616], [10.197, 9.606, 23.428], [3.888, 6.084, 19.728], [0.846, 7.855, 23.848], [0.84, 0.859, 23.85], [4.946, 2.607, 23.427], [2.248, 2.767, 18.446], [0.845, 4.355, 23.848], [7.879, 4.432, 20.172], [3.654, 7.858, 23.791], [3.81, 9.593, 19.683], [10.195, 2.608, 23.425], [6.419, 7.899, 18.728], [1.01, 4.283, 17.018], [6.501, 0.652, 18.401], [6.42, 9.606, 22.029], [8.944, 6.109, 21.84], [0.091, 2.288, 14.216], [9.902, 4.771, 14.652], [1.465, 1.191, 14.501], [7.635, 6.391, 18.205], [5.902, 1.111, 16.476], [2.469, 9.553, 18.18], [8.899, 9.863, 11.789], [10.393, 7.234, 14.971], [4.233, 9.792, 15.66], [5.745, 4.02, 16.593], [3.38, 5.147, 15.853], [6.476, 10.117, 13.199], [8.711, 4.319, 17.821], [5.466, 2.805, 14.188], [5.349, 0.092, 11.891], [8.899, 10.455, 15.786], [9.838, 3.665, 13.325], [6.35, 2.635, 15.7]]}, "structure_after_r2SCAN": {"cell_angstrom": [10.5, 10.5, 29.0], "elements": "Si Si O O Si O O Si O Si Si Si O O O O Si Si O O O O Si O O O O O Si O Si O O O O O Si O Si O Si O O O O O O O O O Si O Si Si Si Si O Si O O O O O Si Si O O O O O O Si O O O O O O Hf O O O O O Hf O O Hf O Hf O O Hf O O O Hf Hf O Hf Hf O O Hf O O O O Hf Hf O Hf Hf Hf O O O O Hf O O O O O O O Hf O Hf Hf O O Hf O O O O Hf Hf Hf O Hf O O O O Ge O O O O Tl Tl O Tl O O O Ge Tl Ge Ge", "tags": "100111101110010111010010101001011010100111000111111010001110000100111010112212212112222221111121121222211212222121211112221111112122212121211122111111111111111111", "positions_angstrom": [[7.319, 4.263, 11.959], [10.06, 7.42, 6.246], [2.42, 7.739, 7.385], [3.294, 7.902, 9.655], [7.737, 9.166, 12.822], [0.804, 3.462, 9.457], [9.478, 5.151, 9.538], [6.4, 3.985, 6.793], [5.312, 9.797, 10.187], [4.076, 2.554, 13.262], [1.326, 4.457, 18.57], [7.18, 6.887, 5.94], [9.618, 8.591, 7.298], [3.431, 3.87, 12.535], [2.889, 2.609, 8.309], [2.085, 0.251, 10.686], [0.33, 4.736, 10.342], [7.907, 4.821, 9.396], [6.654, 5.325, 5.85], [7.123, 6.207, 9.798], [2.307, 5.9, 5.589], [6.117, 7.909, 5.209], [4.268, 4.788, 11.494], [0.992, 3.598, 6.783], [7.023, 8.05, 11.818], [8.722, 7.001, 5.38], [9.202, 7.63, 10.489], [6.251, 1.048, 8.357], [8.091, 9.01, 7.663], [4.448, 1.609, 12.021], [3.432, 8.661, 8.235], [1.416, 10.416, 13.26], [2.95, 2.023, 14.3], [0.709, 1.144, 8.23], [7.507, 3.689, 10.456], [4.889, 4.062, 7.362], [7.849, 6.904, 11.078], [2.571, 5.163, 8.063], [4.986, 8.916, 5.834], [1.788, 8.275, 11.728], [1.474, 0.038, 9.196], [0.156, 9.61, 9.584], [0.806, 8.001, 5.342], [0.138, 6.085, 7.007], [6.625, 2.439, 6.212], [2.355, 4.486, 20.133], [6.842, 1.025, 11.007], [5.777, 4.717, 12.082], [0.142, 4.185, 11.849], [1.34, 6.02, 10.383], [2.489, 7.103, 10.825], [2.778, 10.134, 8.228], [9.335, 9.222, 10.391], [1.266, 2.675, 8.118], [3.678, 4.028, 8.429], [6.469, 0.862, 6.732], [3.641, 6.273, 11.611], [2.322, 9.812, 12.04], [8.12, 3.256, 12.914], [7.447, 4.266, 7.992], [7.717, 10.283, 6.676], [4.834, 8.659, 7.441], [3.55, 8.438, 5.148], [6.539, 0.221, 9.702], [1.484, 5.181, 6.837], [7.299, 7.582, 7.426], [4.21, 4.298, 9.936], [7.975, 9.639, 9.227], [8.171, 5.682, 12.093], [5.354, 0.035, 5.807], [3.868, 9.652, 12.454], [2.321, 7.546, 5.77], [4.985, 6.391, 18.075], [10.12, 6.765, 17.793], [3.477, 4.472, 23.728], [5.922, 7.966, 23.776], [7.006, 2.644, 18.413], [6.242, 6.214, 21.964], [7.359, 0.966, 22.244], [7.58, 9.647, 18.138], [3.521, 6.211, 21.768], [10.313, 9.675, 18.084], [2.139, 5.998, 18.325], [8.776, 9.714, 21.767], [7.36, 4.465, 22.25], [8.73, 7.966, 23.724], [3.476, 0.967, 23.719], [2.11, 7.963, 22.245], [5.917, 0.962, 23.769], [9.584, 3.662, 16.363], [5.021, 9.566, 18.063], [8.476, 8.57, 14.072], [8.992, 9.745, 19.684], [7.63, 8.025, 20.145], [8.724, 0.968, 23.72], [1.268, 0.758, 16.09], [0.945, 7.997, 18.536], [10.024, 6.214, 23.353], [10.16, 7.951, 20.031], [2.111, 4.465, 22.25], [4.775, 9.712, 23.347], [6.241, 2.716, 21.961], [0.996, 9.715, 21.966], [6.444, 4.696, 18.251], [7.952, 2.691, 15.525], [5.921, 4.461, 23.779], [-0.094, 4.435, 19.473], [8.769, 2.719, 21.767], [4.773, 6.213, 23.355], [2.107, 0.966, 22.248], [3.52, 2.722, 21.769], [9.036, 6.184, 19.414], [7.362, 7.964, 22.249], [3.563, 2.71, 19.761], [0.992, 6.214, 21.958], [10.131, 1.034, 19.839], [2.377, 7.937, 20.069], [4.849, 7.972, 20.08], [8.83, 2.754, 19.46], [8.728, 4.472, 23.725], [3.524, 9.712, 21.763], [0.99, 2.715, 21.958], [7.618, 0.89, 20.07], [2.318, 0.901, 20.06], [4.825, 4.283, 19.508], [9.859, 2.12, 17.674], [0.97, 0.901, 18.282], [4.768, 1.093, 19.556], [10.023, 9.713, 23.354], [3.713, 6.196, 19.66], [0.672, 7.962, 23.775], [0.666, 0.966, 23.777], [4.772, 2.714, 23.354], [2.075, 2.868, 18.384], [0.671, 4.462, 23.776], [7.709, 4.538, 20.094], [3.48, 7.965, 23.718], [3.643, 9.696, 19.625], [10.022, 2.715, 23.352], [6.249, 8.005, 18.66], [0.854, 4.39, 16.962], [6.326, 0.763, 18.35], [6.246, 9.713, 21.956], [8.77, 6.216, 21.767], [0.03, 2.306, 14.115], [9.804, 4.82, 14.593], [1.395, 1.231, 14.45], [7.455, 6.491, 18.152], [5.719, 1.205, 16.432], [2.314, 9.658, 18.108], [8.883, 9.881, 11.767], [10.4, 7.266, 14.928], [3.948, 9.862, 15.758], [5.63, 4.111, 16.502], [3.253, 5.243, 15.894], [6.464, 10.122, 13.178], [8.534, 4.432, 17.749], [5.409, 2.837, 14.108], [5.32, 0.086, 11.891], [8.795, 10.51, 15.773], [9.784, 3.695, 13.289], [6.235, 2.699, 15.653]]}, "run_times": ["melt and quench of 2 cells with the learned potential PET-MAD, 64 runs (162 atoms): 2,270 to 5,699 s each on 4 vCPUs (AMD EPYC, Intel Xeon).", "r²SCAN relaxation, 128 runs (162 atoms): 89 to 699 s each on 16 vCPUs (AMD EPYC, Intel Xeon).", "HSE06 single point, 4 runs (162 atoms): 408 to 1,136 s each on 16 vCPUs (AMD EPYC, Intel Xeon)."]}